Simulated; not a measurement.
{"formula": "La3Te4", "space_group": "I-43d", "property": "relaxed structure and ground state", "method": {"name": "vdW-DF2", "program": "VASP 6.6.1", "in_general": "The crystal is relaxed with density functional theory in VASP, a plane-wave PAW code, using vdW-DF2, a nonlocal van der Waals functional, with spin. DFT starts from a learned potential's guess (PET-MAD or PET-OMat) where that lies near the starting structure, and from the starting structure too where the guess goes far. A few collinear magnetic orders are tried wherever a moment survives, and the relaxation keeps the starting symmetry unless such an order lowers it. All this is at 0 K, for perfectly ordered crystals, without zero-point energy, spin–orbit coupling or a Hubbard U. VASP gives the energies, forces and stresses, and our own optimiser moves the atoms and the cell, with the stress corrected for the finite cutoff."}, "structure": {"cell": {"a": 10.042}, "sites": [["La", "12a", 0.375, 0, 0.25], ["Te", "16c", 0.0723, 0.0723, 0.0723]], "relaxed_in": "vdW-DF2", "starting_structure": "a measured one from the Crystallography Open Database", "before_relaxation": {"space_group": "I-43d", "cell": {"a": 9.619}, "sites": [["La", "12a", 0.375, 0, 0.25], ["Te", "16c", 0.083, 0.083, 0.083]]}}, "values": {"volume_Å3_per_atom": 36.17, "density_g_per_cm3": 6.08, "formation_energy_eV_per_atom": -1.593, "band_gap_eV": 0.0, "magnetic_order": "none"}, "measured": ["Measured at an unlisted temperature: a = 9.619 Å (Inorganic Materials (USSR) 1, 943, 1965; COD 1537887). The relaxed volume is 13.8% larger. In the measured cell, the relaxed fractional coordinates put every atom within 0.18 Å of its measured place."], "notes_on_the_results": {"notes": ["Relaxed La₃Te₄: space group I-43d, 14 atoms in the primitive cell, 36.17 Å³ per atom, 6.08 g/cm³", "Neighbours: La has 8 Te (4 at 3.36 and 4 at 3.60 Å). Te has 6 La (3 at 3.36 and 3 at 3.60 Å).", "DFT ends in this structure both from the starting structure and from a learned potential's guess.", "Formation energy: −1.593 eV per atom, from double hcp La (space group P6_3/mmc) and trigonal Te (space group P3_121).", "Magnetism: no moments. No lower state came from starting with parallel spins.", "Band gap (vdW-DF2): none, so it is a metal. The density of states at the Fermi level, averaged over about 0.1 eV, is 1.39 per eV per atom."]}, "run_times": {"this_calculation": ["VASP, vdW-DF2 single point, 4 runs (14 atoms, light settings): from 79 s (3×3×3 k-mesh, spin-polarised) to 2.6 min (4×4×4 k-mesh, spin-polarised) on 16 vCPUs, summing to 7.2 min.", "The learned potential PET-OMat, finite-difference Hessian to precondition DFT's relaxation, 3 runs (14 atoms): 9 to 10 s each on 4 vCPUs (Intel Xeon), summing to 28 s.", "VASP, vdW-DF2 relaxation, 3 runs (14 atoms): from 4.3 min (3×3×3 k-mesh, 5 steps) to 7.8 min (5×5×5 k-mesh, 3 steps) on 16 vCPUs, summing to 20 min.", "VASP, vdW-DF2 single point with band energies (14 atoms, 5×5×5 k-mesh, bands at 19 k-points): 3.9 min on 16 vCPUs (AMD EPYC).", "Together these used 8.2 vCPU-hours."]}}